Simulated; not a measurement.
{"formula": "Nb14ZnSn", "space_group": "P4/mmm", "property": "relaxed structure and formation energy", "method": {"name": "r²SCAN", "program": "dft", "known_error": "On alloys and other crystals with few anions or none in our tests, it missed measured formation enthalpies by 0.05 eV per atom and volumes by 1.5% on average. Its competing phases and elements may have used any of our builds. Put on one zero, their energies agreed within 0.13 meV per atom in nine of ten, but about one magnetic run in fifty ended in another state."}, "notes": ["A learned potential took the relaxation's first steps, and DFT finished it. No distortion of lower symmetry was looked for, except any that an order of spins or orbitals brings, so the crystal may be unstable against one.", "The values with spin–orbit coupling rest on a further run, with no atom moved. All the others leave it out.", "The hull is built from a list of measured and predicted phases of these elements, in the same method. Most of those were relaxed by a learned potential and then loosely by DFT, which in a few left the potential's cell as it was.", "In our tests the cohesive energies of 22 transition metals missed by 0.4 eV per atom on average, and a compound carries its elements' errors in proportion.", "The states at the Fermi level are averaged over about 0.1 eV.", "A label such as Nb1 counts that element's sites, in the structure's order.", "The formation energy is relative to bcc Nb, hcp Zn and grey Sn.", "Our list of phases has no other structure of this formula, so none was compared.", "r²SCAN puts grey tin, the reference for Sn, about 0.1 eV per atom too far below white tin, the metal (against the real difference in Mehl et al., arXiv:2010.07168). So a metal's formation energy can be about 0.1 eV too high for each Sn atom, as our fit to measured intermetallics also finds, with a wide scatter. That changes its energy above the hull only where elemental Sn is a competing phase."], "structure": {"cell": {"a": 6.628, "c": 6.576}, "sites": [["Nb", "1a", 0, 0, 0], ["Nb", "1c", 0.5, 0.5, 0], ["Nb", "2e", 0, 0.5, 0.5], ["Nb", "2f", 0, 0.5, 0], ["Nb", "8r", 0.2457, 0.2457, 0.2415], ["Zn", "1b", 0, 0, 0.5], ["Sn", "1d", 0.5, 0.5, 0.5]], "relaxed_in": "r²SCAN", "before_relaxation": {"source": "a calculated one from the Alexandria database", "space_group": "P4/mmm", "cell": {"a": 6.663, "c": 6.61}, "sites": [["Nb", "1a", 0, 0, 0], ["Nb", "1c", 0.5, 0.5, 0], ["Nb", "2e", 0, 0.5, 0.5], ["Nb", "2f", 0, 0.5, 0], ["Nb", "8r", 0.2463, 0.2463, 0.2419], ["Zn", "1b", 0, 0, 0.5], ["Sn", "1d", 0.5, 0.5, 0.5]]}}, "values": {"formation_energy_eV_per_atom": -0.013, "energy_above_hull_meV_per_atom": 67, "cohesive_energy_eV_per_atom": 5.94, "band_gap_eV": 0.0, "states_at_fermi_level_per_eV_per_atom": 1.09, "unenhanced_sommerfeld_coefficient_mJ_per_K2_per_mol_of_atoms": 2.56, "density_g_per_cm3": 8.54, "volume_Å3_per_atom": 18.05, "magnetic_order": "none", "formation_energy_with_spin_orbit_eV_per_atom": -0.013, "band_gap_with_spin_orbit_eV": 0.0, "states_at_fermi_level_with_spin_orbit_per_eV_per_atom": 1.09, "dimensions_of_bonding": 3, "is_polar": false, "nearest_neighbours_Å": {"Nb–Nb": 2.8, "Nb–Zn": 2.86, "Nb–Sn": 2.93}, "neighbours": {"Nb1": "12 Nb (8 at 2.80 and 4 at 3.31 Å) and 2 Zn at 3.29 Å", "Nb2": "12 Nb (8 at 2.86 and 4 at 3.31 Å) and 2 Sn at 3.29 Å", "Nb3": "10 Nb (8 at 2.90 and 2 at 3.29 Å), 2 Zn at 3.31 Å and 2 Sn at 3.31 Å", "Nb4": "14 Nb (8 at 2.83, 2 at 3.29 and 4 at 3.31 Å)", "Nb5": "12 Nb at 2.80 to 3.40 Å, 1 Zn at 2.86 Å and 1 Sn at 2.93 Å", "Zn": "14 Nb (8 at 2.86, 2 at 3.29 and 4 at 3.31 Å)", "Sn": "14 Nb (8 at 2.93, 2 at 3.29 and 4 at 3.31 Å)"}, "lowest_mixture_of_other_formulas": [{"formula": "Nb", "share_of_atoms": 0.634}, {"formula": "Nb3Sn", "space_group": "Pm-3n", "share_of_atoms": 0.25, "formation_energy_eV_per_atom": -0.226, "structure_is_from": "the Materials Project"}, {"formula": "Nb6Zn7", "space_group": "R-3m", "share_of_atoms": 0.116, "formation_energy_eV_per_atom": -0.204, "structure_is_from": "the Materials Project"}], "energy_above_that_mixture_meV_per_atom": 67}, "notes_on_the_results": {"notes": ["No lower state came from starting with parallel or opposed spins."]}, "run_times": {"relaxation_and_ground_state": ["The learned potential PET-MAD, first guess at the structure, which DFT may not use (16 atoms): 9 s on 4 vCPUs (AMD EPYC).", "r²SCAN single point, 13 runs (16 atoms): from 8 s (108 k-points, light settings) to 33 s (108 k-points, spin-polarised, light settings) on 4 vCPUs (AMD EPYC), summing to 4.4 min.", "r²SCAN single point (16 atoms, 686 k-points): 19 s on 16 vCPUs (AMD EPYC).", "r²SCAN relaxation (16 atoms, 128 k-points, 5 steps): 8 s on 16 vCPUs (AMD EPYC).", "r²SCAN single point with band energies (16 atoms, 150 k-points, bands at 98 k-points): 15 s on 16 vCPUs (AMD EPYC).", "r²SCAN single point with density of states (16 atoms, 54 k-points, 432-point k-mesh for the density of states): 6 s on 16 vCPUs (AMD EPYC).", "r²SCAN+SOC single point with density of states (16 atoms, 54 k-points, 432-point k-mesh for the density of states): 22 s on 16 vCPUs (AMD EPYC).", "Together these used 37 vCPU-minutes."]}}